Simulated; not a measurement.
{"formula": "Nb5W5Mo2", "space_group": "C2/m", "property": "relaxed structure and formation energy", "method": {"name": "r²SCAN", "program": "dft", "known_error": "On alloys and other crystals with few anions or none in our tests, it missed measured formation enthalpies by 0.05 eV per atom and volumes by 1.5% on average. Its competing phases and elements may have used any of our builds. Put on one zero, their energies agreed within 0.13 meV per atom in nine of ten, but about one magnetic run in fifty ended in another state."}, "notes": ["A learned potential took the relaxation's first steps, and DFT finished it. No distortion of lower symmetry was looked for, except any that an order of spins or orbitals brings, so the crystal may be unstable against one.", "The values with spin–orbit coupling rest on a further run, with no atom moved. All the others leave it out.", "The hull is built from a list of measured and predicted phases of these elements, in the same method. Most of those were relaxed by a learned potential and then loosely by DFT, which in a few left the potential's cell as it was.", "In our tests the cohesive energies of 22 transition metals missed by 0.4 eV per atom on average, and a compound carries its elements' errors in proportion.", "The states at the Fermi level are averaged over about 0.1 eV.", "A label such as Nb1 counts that element's sites, in the structure's order.", "The formation energy is relative to bcc Nb, bcc W and bcc Mo.", "Our list of phases has no other structure of this formula, so none was compared."], "values": {"formation_energy_eV_per_atom": -0.073, "energy_above_hull_meV_per_atom": 11, "cohesive_energy_eV_per_atom": 7.01, "band_gap_eV": 0.0, "states_at_fermi_level_per_eV_per_atom": 0.49, "unenhanced_sommerfeld_coefficient_mJ_per_K2_per_mol_of_atoms": 1.16, "density_g_per_cm3": 13.14, "volume_Å3_per_atom": 16.6, "magnetic_order": "none", "formation_energy_with_spin_orbit_eV_per_atom": -0.064, "band_gap_with_spin_orbit_eV": 0.0, "states_at_fermi_level_with_spin_orbit_per_eV_per_atom": 0.5, "dimensions_of_bonding": 3, "is_polar": false, "nearest_neighbours_Å": {"W–Mo": 2.74, "Nb–Mo": 2.75, "W–W": 2.76, "Nb–W": 2.77}, "neighbours": {"Nb1": "2 Mo at 2.75 Å, 10 W (4 at 2.79, 4 at 3.20 and 2 at 3.22 Å) and 2 Nb at 2.79 Å", "Nb2": "6 W (3 at 2.77 to 2.84 and 3 at 3.23 to 3.25 Å), 2 Mo at 2.79 Å and 6 Nb (3 at 2.82, 1 at 3.17 and 2 at 3.22 Å)", "Nb3": "7 W at 2.77 to 3.18 Å, 3 Mo (2 at 2.77 and 1 at 3.24 Å) and 4 Nb (1 at 2.79, 1 at 2.82 and 2 at 3.22 Å)", "W1": "8 Nb (4 at 2.77, 2 at 2.78 and 2 at 3.25 Å), 2 W at 2.77 Å and 4 Mo at 3.23 Å", "W2": "3 Mo (1 at 2.74 and 2 at 3.21 Å), 5 W (1 at 2.76, 3 at 2.78 and 1 at 3.23 Å) and 6 Nb (3 at 2.77 to 2.79 and 3 at 3.18 to 3.22 Å)", "W3": "3 W (1 at 2.76, 1 at 2.77 and 1 at 2.78 Å), 3 Mo (2 at 2.76 and 1 at 3.26 Å) and 8 Nb at 2.82 to 3.23 Å", "Mo": "8 W (3 at 2.74 to 2.76 and 5 at 3.21 to 3.26 Å) and 6 Nb (5 at 2.75 to 2.79 and 1 at 3.24 Å)"}, "lowest_mixture_of_other_formulas": [{"formula": "NbW", "space_group": "Fd-3m", "share_of_atoms": 0.444, "formation_energy_eV_per_atom": -0.058, "structure_is_from": "OQMD"}, {"formula": "Nb3W2Mo3", "space_group": "Immm", "share_of_atoms": 0.444, "formation_energy_eV_per_atom": -0.117, "structure_is_by_analogy": true}, {"formula": "NbW3", "space_group": "Fm-3m", "share_of_atoms": 0.111, "formation_energy_eV_per_atom": -0.062, "structure_is_by_analogy": true}], "energy_above_that_mixture_meV_per_atom": 11}, "structure": {"cell": {"a": 9.66, "b": 4.546, "c": 9.614, "beta": 109.34}, "sites": [["Nb", "2a", 0, 0, 0], ["Nb", "4i", 0.1639, 0, 0.5001], ["Nb", "4i", 0.2526, 0, 0.2487], ["W", "2d", 0, 0.5, 0.5], ["W", "4i", 0.3317, 0, 0.9966], ["W", "4i", 0.421, 0, 0.7523], ["Mo", "4i", 0.0837, 0, 0.7533]], "relaxed_in": "r²SCAN", "before_relaxation": {"source": "a calculated one from the Alexandria database", "space_group": "C2/m", "cell": {"a": 9.695, "b": 4.563, "c": 9.664, "beta": 109.14}, "sites": [["Nb", "2a", 0, 0, 0], ["Nb", "4i", 0.1642, 0, 0.5004], ["Nb", "4i", 0.2522, 0, 0.2487], ["W", "2d", 0, 0.5, 0.5], ["W", "4i", 0.3318, 0, 0.997], ["W", "4i", 0.4209, 0, 0.7522], ["Mo", "4i", 0.0836, 0, 0.7531]]}}, "notes_on_the_results": {"notes": ["The relaxed crystal is itself among the listed phases, one from Alexandria.", "No lower state came from starting with parallel spins."]}, "run_times": {"relaxation_and_ground_state": ["The learned potential PET-MAD, first guess at the structure, which DFT may not use (12 atoms): 12 s on 4 vCPUs (AMD EPYC).", "r²SCAN single point, 2 runs (12 atoms): 14 s (50 k-points, spin-polarised) and 14 s (192 k-points, light settings) on 4 vCPUs (AMD EPYC).", "r²SCAN single point, 3 runs (12 atoms): from 10 s (192 k-points, spin-polarised, light settings) to 15 s (540 k-points) on 16 vCPUs (AMD EPYC), summing to 37 s.", "r²SCAN relaxation, 2 runs (12 atoms): 19 s (192 k-points, 8 steps) and 19 s (540 k-points, 5 steps) on 16 vCPUs (AMD EPYC).", "r²SCAN single point with band energies (12 atoms, 240 k-points, bands at 314 k-points): 27 s on 16 vCPUs (AMD EPYC).", "r²SCAN single point with density of states (12 atoms, 108 k-points, 864-point k-mesh for the density of states): 16 s on 16 vCPUs (AMD EPYC).", "r²SCAN+SOC single point with density of states (12 atoms, 108 k-points, 864-point k-mesh for the density of states): 48 s on 16 vCPUs (AMD EPYC).", "Together these used 47 vCPU-minutes."]}}